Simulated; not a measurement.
{"formula": "RbAuBr3", "space_group": "C2/m", "property": "phonon spectrum", "method": {"name": "harmonic phonons by finite displacements in r²SCAN+rVV10", "program": "The DFT code for the forces and phonopy 4.13 for the interpolation, with our own scripts for the force constants and sums", "known_error": "In our tests of r²SCAN on insulators without moments, the highest optical frequency at Γ, without any longitudinal shift, was typically 1.3% from the measured one (91 crystals) and the entropy at 298 K 1.2% (62), with nine in ten within about 6 and 4%, but one soft polar mode was 30% too low."}, "notes": ["The force constants are from frozen waves at 6 distinct wavevectors, on a superlattice that is at least 14 Å across.", "The LO–TO splitting is from Born charges and ε∞ found by perturbation theory with r²SCAN.", "The optical frequencies at Γ are without the shift of the longitudinal modes.", "The sums over the modes are given whether or not the crystal survives to each temperature, and leave out anharmonicity and thermal expansion.", "An instability between the calculated wavevectors could be missed, as could a weak one to a uniform strain.", "The Debye temperature is that of a Debye spectrum with the same mean frequency, and can lie far from the usual one, which rests on the sound waves.", "The dispersion's lines are in the reciprocal axes of the conventional cell, and run from Γ up to the wave that doubles the primitive cell. A point with * is interpolated, which is least sure for the lowest branches, and can make a real mode imaginary. At ζ = 0 the longitudinal modes have their shift for that direction.", "Wavevectors q are in the reciprocal axes of the conventional cell.", "The values leave out spin–orbit coupling."], "caution": "The crystal's structure or ground state is in some doubt; see the notes after the results.", "values": {"has_imaginary_modes": false, "highest_frequency_cm-1": 243, "optical_frequencies_at_gamma_cm-1": [32, 38, 42, 45, 45, 46, 49, 52, 54, 57, 60, 63, 65, 67, 75, 82, 89, 91, 104, 106, 114, 147, 170, 202, 226, 229, 237], "highest_longitudinal_frequency_at_gamma_cm-1": 243, "frequencies_at_zone_boundary_cm-1": {"q = (1, 0, 1/2)": [16, 30, 33, 36, 36, 39, 40, 43, 51, 53, 54, 55, 55, 59, 65, 66, 69, 75, 84, 90, 95, 104, 104, 112, 159, 188, 192, 224, 229, 239], "q = (1, 0, 0)": [17, 22, 24, 36, 37, 41, 42, 46, 46, 49, 53, 58, 58, 58, 67, 68, 73, 76, 78, 90, 92, 104, 105, 113, 147, 178, 197, 226, 230, 238], "q = (1/2, 1/2, 1/2)": [19, 20, 25, 27, 38, 40, 46, 48, 49, 50, 56, 58, 60, 63, 67, 68, 69, 75, 84, 90, 93, 99, 107, 107, 158, 170, 196, 226, 228, 237], "q = (1/2, 1/2, 0)": [21, 28, 33, 38, 41, 42, 47, 48, 49, 53, 54, 56, 60, 61, 64, 65, 66, 76, 82, 89, 93, 100, 106, 107, 165, 183, 192, 223, 228, 238], "q = (0, 0, 1/2)": [21, 27, 29, 33, 38, 38, 44, 44, 46, 47, 51, 56, 56, 60, 61, 67, 68, 74, 81, 94, 95, 104, 104, 112, 159, 188, 192, 224, 230, 238]}, "dispersion_cm-1": {"(ζ, 0, 0)": {"ζ = 0": [0, 0, 0, 32, 38, 42, 45, 45, 49, 52, 52, 54, 59, 60, 63, 67, 67, 75, 82, 90, 97, 104, 106, 114, 147, 170, 202, 226, 229, 243], "ζ = 1/2*": [12, 15, 28, 35, 41, 42, 42, 44, 48, 50, 51, 52, 57, 62, 64, 66, 69, 75, 81, 89, 95, 104, 105, 113, 147, 174, 200, 226, 229, 241], "ζ = 1": [17, 22, 24, 36, 37, 41, 42, 46, 46, 49, 53, 58, 58, 58, 67, 68, 73, 76, 78, 90, 92, 104, 105, 113, 147, 178, 197, 226, 230, 238]}, "(0, ζ, 0)": {"ζ = 0": [0, 0, 0, 32, 38, 42, 45, 46, 49, 52, 52, 54, 57, 60, 65, 66, 67, 77, 82, 89, 91, 104, 107, 114, 147, 170, 202, 227, 229, 237], "ζ = 1/2*": [22, 25, 30, 37, 40, 42, 47, 48, 51, 53, 55, 57, 62, 63, 64, 65, 66, 75, 82, 89, 93, 100, 106, 107, 165, 181, 193, 223, 228, 238], "ζ = 1": [17, 22, 24, 36, 37, 41, 42, 46, 46, 49, 53, 58, 58, 58, 67, 68, 73, 76, 78, 90, 92, 104, 105, 113, 147, 178, 197, 226, 230, 238]}, "(0, 0, ζ)": {"ζ = 0": [0, 0, 0, 32, 38, 42, 45, 45, 48, 49, 52, 54, 58, 63, 65, 66, 67, 75, 82, 91, 91, 104, 106, 114, 147, 170, 202, 226, 230, 237], "ζ = 1/4*": [14, 17, 23, 34, 38, 38, 40, 46, 47, 49, 53, 54, 58, 63, 63, 66, 67, 74, 81, 93, 93, 104, 105, 113, 153, 177, 199, 225, 230, 238], "ζ = 1/2": [21, 27, 29, 33, 38, 38, 44, 44, 46, 47, 51, 56, 56, 60, 61, 67, 68, 74, 81, 94, 95, 104, 104, 112, 159, 188, 192, 224, 230, 238]}}, "density_of_states": {"bin_width_cm-1": 20, "percent_of_modes": [3, 14, 25, 17, 10, 9, 0, 3, 3, 4, 0, 10, 0]}, "mean_frequency_cm-1": 89, "mean_frequency_by_element_cm-1": {"Rb": 54, "Au": 94, "Br": 100}, "debye_temperature_of_the_mean_frequency_K": 171, "widest_gap_cm-1": 33, "branch_groups": [{"branches": 24, "range_cm-1": [0, 114], "kinetic_energy_percent": {"Br": 55, "Rb": 25, "Au": 20}}, {"branches": 3, "range_cm-1": [147, 202], "kinetic_energy_percent": {"Br": 99}}, {"branches": 2, "range_cm-1": [223, 230], "kinetic_energy_percent": {"Br": 59, "Au": 41}}, {"branches": 1, "range_cm-1": [237, 243], "kinetic_energy_percent": {"Br": 60, "Au": 40}}], "zero_point_energy_meV_per_atom": 16.6, "vibrational_free_energy_meV_per_atom": {"50 K": 14, "100 K": 3, "200 K": -33, "298 K": -82, "600 K": -274, "1000 K": -589}, "vibrational_entropy_J_per_K_mol_atoms": {"50 K": 13.6, "100 K": 26.6, "200 K": 42.3, "298 K": 51.9, "600 K": 69.1, "1000 K": 81.8}, "isochoric_heat_capacity_J_per_K_mol_atoms": {"50 K": 15.9, "100 K": 21.1, "200 K": 23.8, "298 K": 24.4, "600 K": 24.8, "1000 K": 24.9}, "isochoric_specific_heat_at_298_K_J_per_g_K": 0.234, "mean_on_site_force_constant_N_per_m": {"Rb": 16, "Au": 164, "Br": 67}, "rms_displacement_along_one_axis_at_298_K_Å": {"Rb": 0.226, "Au": 0.147, "Br": 0.194}, "rms_displacement_along_one_axis_at_0_K_Å": {"Rb": 0.066, "Au": 0.04, "Br": 0.058}, "rms_displacement_by_axis_at_298_K_Å": {"Rb": {"a": 0.198, "b": 0.217, "c": 0.232}, "Au": {"a": 0.145, "b": 0.146, "c": 0.149}, "Br": {"a": 0.181, "b": 0.185, "c": 0.201}}}, "structure": {"cell": {"a": 12.751, "b": 7.342, "c": 8.022, "beta": 120.32}, "sites": [["Rb", "4i", 0.2656, 0, 0.7676], ["Au", "2a", 0, 0, 0], ["Au", "2d", 0, 0.5, 0.5], ["Br", "4i", 0.279, 0, 0.3467], ["Br", "8j", 0.0308, 0.2382, 0.8082]], "relaxed_in": "r²SCAN+rVV10", "starting_structure": "a measured one from the Crystallography Open Database"}, "ground_state": {"method": "r²SCAN+rVV10", "program": "dft", "energy_above_hull_meV_per_atom": 0, "magnetic_order": "none"}, "notes_on_the_results": {"notes": ["The zone's boundary is listed only where a wave doubles the cell. The softest mode there has 52% of its kinetic energy on Br, 30% on Rb and 17% on Au.", "The remaining notes are on the crystal's structure and ground state.", "In r²SCAN+rVV10, a gap as narrow as this crystal's is often half the real one, or less."]}, "run_times": {"this_property": ["r²SCAN+rVV10 single point, 85 runs: from 14 s (10 atoms, 192 k-points) to 52 s (20 atoms, 96 k-points) on 16 vCPUs (AMD EPYC), summing to 42 min.", "r²SCAN DFPT permittivity and Born charges with their ground state (10 atoms, 120 k-points, 972-point k-mesh for the density and further k-points of its own for the field's response): 2.2 min on 16 vCPUs (AMD EPYC).", "phonopy, phonon spectrum and thermal properties from given force constants (10 atoms): 3 s on 4 vCPUs (AMD EPYC).", "phonopy, phonon density of states from given force constants (10 atoms): 3 s on 4 vCPUs (AMD EPYC).", "phonopy, phonon dispersion from given force constants (10 atoms): 1 s on 4 vCPUs (AMD EPYC).", "Together these used 12 vCPU-hours."]}}